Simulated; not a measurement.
{"formula": "SrBe3O4", "space_group": "P-62c", "property": "point defect", "of": {"defect": "interstitial H"}, "method": {"name": "HSE06 supercell at one k-point, with the atoms held where r²SCAN left them after a search in PBEsol, and corrected for its size", "program": "VASP 6.6.1, with our DFT code for the band gap and the permittivities, and pydefect 0.10.1 for the correction", "known_error": "Hydrogen's levels were 0.09 eV from measured ones on average in eight semiconductors, though in wide gaps it came out deep where a shallow state is also seen."}, "notes": ["Charges from +1 to −1 were calculated, in a supercell of 112 atoms whose images lie 10.0 Å apart. There, at one mean-value k-point, away from Γ, VASP relaxed eleven defect structures with PBEsol, and then, with r²SCAN, the best at each charge that the defect held. A relaxation stops, often at its first step in the second functional, once it is predicted to gain under 4 meV more in the first or 8 meV in the second, and that gain is counted. One that runs out of steps may have up to 50 meV left. The size correction (after Kumagai and Oba) uses a static permittivity of 8.0 to 8.8 by axis.", "Only its likeliest places were calculated, so a lower one may have been missed. Only the nearest neighbours are listed, so longer bonds may be left out.", "The remaining notes are on the crystal's structure and ground state.", "The gap in r²SCAN is typically 20 to 30% too narrow, by our tests."], "caution": "Some of these results are doubtful; see the notes after them.", "structure": {"cell": {"a": 4.587, "c": 8.917}, "sites": [["Sr", "2c", "1/3", "2/3", 0.25], ["Be", "2a", 0, 0, 0], ["Be", "4f", "1/3", "2/3", 0.5711], ["O", "2d", "2/3", "1/3", 0.25], ["O", "6g", 0.3344, 0, 0]], "relaxed_in": "r²SCAN", "starting_structure": "a measured one from the Crystallography Open Database"}, "values": {"host_band_gap_eV": 5.72, "stable_charges": [1, -1], "transition_levels": [{"charges": "+1/-1", "above_valence_band_eV": 3.17, "below_conduction_band_eV": 2.56}]}, "ground_state": {"method": "r²SCAN", "program": "our DFT code", "energy_above_hull_meV_per_atom": 0, "magnetic_order": "none"}, "notes_on_the_results": {"notes": ["VASP then ran HSE06 on three of the defect's structures and on the perfect cell, with the atoms held. Those are the states that were stable in r²SCAN or might become so, and the hybrid hasn't tested any other charge. The valence-band top is the perfect cell's highest level, moved by r²SCAN's step from its k-point to the true top, and the gap of 5.7 eV is HSE06's by our DFT code.", "As the Fermi level rises through the gap, the defect's charge goes from +1 to −1. (+1/−1) lies 3.17 eV above the valence-band top and 2.56 eV below the conduction-band bottom. It takes more than one electron at once (negative U), and there the charge 0 lies 1.43 eV higher.", "Counting from the valence-band top, the study from r²SCAN's energies, in the same gap, has (+1/−1) at 3.11 eV.", "At a charge of +1, it has 1 O at 0.97 Å. At a charge of −1, it has 2 Be at 1.71 to 2.23 Å and 3 Sr at 2.53 Å.", "HSE06 often makes so wide a gap too narrow, by a few tenths of an eV or, in the widest, by over 2 eV, so levels may lie further from one edge or both than is given, and one just inside the true gap may be missed."]}, "run_times": {"this_property": ["Our DFT code, r²SCAN single point (16 atoms, 75 k-points): 10 s on 4 vCPUs (AMD EPYC).", "Our DFT code, HSE06 single point with band energies (16 atoms, 48 k-points, bands at 1 k-point): 12 s on 16 vCPUs (AMD EPYC).", "Our DFT code, r²SCAN single point with band energies (16 atoms, 196 k-points, bands at 4 k-points): 14 s on 4 vCPUs (Intel Xeon).", "Our DFT code, r²SCAN DFPT Γ-point phonons, permittivity and Born charges with their ground state (16 atoms, 75 k-points, further k-points of its own for the field's response): 21 s on 16 vCPUs (AMD EPYC).", "pydefect, finite-size charge corrections, 13 runs: 2 to 4 s each on 4 vCPUs, summing to 33 s.", "Its runs, timed or not, include those on the perfect crystal, and the semilocal search for the defect's structures."]}}